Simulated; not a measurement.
{"formula": "ScNi4P3", "space_group": "P4/mmm", "property": "relaxed structure and formation energy", "method": {"name": "r²SCAN", "program": "dft", "known_error": "On compounds other than oxides and halides in our tests, it missed measured formation enthalpies by 0.06 eV per atom and volumes by 1.6% on average. Its competing phases and elements may have used any of our builds. Put on one zero, their energies agreed within 0.13 meV per atom in nine of ten, but about one magnetic run in fifty ended in another state."}, "notes": ["A learned potential took the relaxation's first steps, and DFT finished it. No distortion of lower symmetry was looked for, except any that an order of spins or orbitals brings, so the crystal may be unstable against one.", "The hull is built from a list of measured and predicted phases of these elements, in the same method. Most of those were relaxed by a learned potential and then loosely by DFT, which in a few left the potential's cell as it was.", "In our tests the cohesive energies of 22 transition metals missed by 0.4 eV per atom on average, and a compound carries its elements' errors in proportion.", "The states at the Fermi level are averaged over about 0.1 eV.", "A label such as P1 counts that element's sites, in the structure's order.", "The formation energy is relative to hcp Sc (ferromagnetic in r²SCAN, unlike the real metal; the moments lower that metal by about 40 meV per Sc atom), ferromagnetic fcc Ni and black P (measured enthalpies usually start from red P or else from white P, which lies higher).", "Our list of phases has no other structure of this formula, so none was compared."], "structure": {"cell": {"a": 3.727, "c": 7.171}, "sites": [["Sc", "1a", 0, 0, 0], ["Ni", "4i", 0, 0.5, 0.319], ["P", "1b", 0, 0, 0.5], ["P", "2h", 0.5, 0.5, 0.153]], "relaxed_in": "r²SCAN", "before_relaxation": {"source": "a calculated one from the Alexandria database", "space_group": "P4/mmm", "cell": {"a": 3.762, "c": 7.204}, "sites": [["Sc", "1a", 0, 0, 0], ["Ni", "4i", 0, 0.5, 0.3186], ["P", "1b", 0, 0, 0.5], ["P", "2h", 0.5, 0.5, 0.1525]]}}, "values": {"formation_energy_eV_per_atom": -0.828, "energy_above_hull_meV_per_atom": 22, "cohesive_energy_eV_per_atom": 4.93, "band_gap_eV": 0.0, "states_at_fermi_level_per_eV_per_atom": 0.55, "unenhanced_sommerfeld_coefficient_mJ_per_K2_per_mol_of_atoms": 1.29, "density_g_per_cm3": 6.21, "volume_Å3_per_atom": 12.45, "magnetic_order": "none", "dimensions_of_bonding": 3, "is_polar": false, "nearest_neighbours_Å": {"P–P": 2.2, "Ni–P": 2.21, "Sc–P": 2.85}, "neighbours": {"Sc": "8 P at 2.85 Å and 8 Ni at 2.95 Å [2 more P at 3.59 Å]", "Ni": "4 P (2 at 2.21 and 2 at 2.27 Å), 5 Ni (1 at 2.60 and 4 at 2.64 Å) and 2 Sc at 2.95 Å [NiP₄ tetrahedron, angles 108 to 115°]", "P1": "8 Ni at 2.27 Å", "P2": "1 P at 2.20 Å, 4 Ni at 2.21 Å and 4 Sc at 2.85 Å"}, "shortest_distances_of_other_pairs_Å": {"Sc–Sc": 3.73}, "lowest_mixture_of_other_formulas": [{"formula": "Sc2Ni12P7", "space_group": "P-6", "share_of_atoms": 0.829, "formation_energy_eV_per_atom": -0.796, "structure_is_from": "the Materials Project"}, {"formula": "ScP", "space_group": "Fm-3m", "share_of_atoms": 0.092, "formation_energy_eV_per_atom": -1.693, "structure_is_from": "the Materials Project"}, {"formula": "NiP2", "space_group": "Pnnm", "share_of_atoms": 0.079, "formation_energy_eV_per_atom": -0.436, "structure_is_by_analogy": true}], "energy_above_that_mixture_meV_per_atom": 22}, "notes_on_the_results": {"notes": ["Through its 8 P, Sc shares faces with 4 Sc, edges with 4 Sc and 8 Ni, and corners with 16 Ni. Through its 4 P, Ni shares edges with 2 Sc and 5 Ni, and corners with 4 Sc and 10 Ni (Ni–P–Ni 109 to 180°).", "The relaxed crystal is itself among the listed phases, one from Alexandria.", "No lower state came from starting with parallel or opposed spins."]}, "run_times": {"relaxation_and_ground_state": ["The learned potential PET-OMat, first guess at the structure, which DFT may not use (8 atoms): 8 s on 4 vCPUs (Intel Xeon).", "r²SCAN single point, 13 runs: from 4 s (8 atoms, 392 k-points, light settings) to 42 s (16 atoms, 200 k-points, spin-polarised, light settings) on 4 vCPUs, summing to 3.0 min.", "r²SCAN relaxation (8 atoms, 384 k-points, 6 steps): 11 s on 4 vCPUs (Intel Xeon 6975P-C).", "r²SCAN single point with band energies (8 atoms, 432 k-points, bands at 205 k-points): 10 s on 4 vCPUs (AMD EPYC 9R45).", "Together these used 14 vCPU-minutes."]}}